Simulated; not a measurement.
{"formula": "Cu2RhSe2S", "space_group": "C2/m", "property": "Bader charges", "method": {"name": "r²SCAN, with Bader's analysis of the density", "program": "our DFT code", "known_error": "In our tests on over 100 crystals, our DFT code's and VASP's mean charges of an element differed by 0.01 e in the median, and by about 0.3 e at most, in perchlorates, where our DFT code's match a calculation with all the electrons."}, "notes": ["Sites are numbered by element in the order of the structure's list, and are given only where an element's atoms differ by 0.05 e or more.", "A Bader charge is not an oxidation state: in a salt it's usually smaller, and in an alloy it also counts how the atoms share the space.", "Our own script averages the atoms' charges, and gives any maximum of the density on a bond between two like atoms of a non-metal or metalloid to those atoms.", "Electrons between the atoms, as in an electride, count as an atom's unless the density has a maximum there."], "structure": {"cell": {"a": 18.042, "b": 3.65, "c": 6.683, "beta": 93.07}, "sites": [["Cu", "4i", 0.0292, 0, 0.174], ["Cu", "4i", 0.2956, 0, 0.5441], ["Rh", "4i", 0.3428, 0, 0.9457], ["Se", "4i", 0.2445, 0, 0.2073], ["Se", "4i", 0.4229, 0, 0.6377], ["S", "4i", 0.0961, 0, 0.8899]], "relaxed_in": "r²SCAN", "starting_structure": "a calculated one from the Open Quantum Materials Database"}, "values": {"mean_charges_e": {"Cu": 0.47, "Rh": 0.43, "Se": -0.42, "S": -0.53}, "charges_of_unlike_sites_e": {"Cu1": 0.53, "Cu2": 0.4, "Se1": -0.39, "Se2": -0.44}, "mean_basin_volumes_Å3": {"Cu": 13.2, "Rh": 14.9, "Se": 23.3, "S": 22.0}}, "ground_state": {"method": "r²SCAN", "program": "our DFT code", "energy_above_hull_meV_per_atom": 107, "magnetic_order": "none"}, "run_times": {"this_property": ["Our DFT code, r²SCAN single point with Bader charges (12 atoms, 450 k-points): 13 s on 16 vCPUs (AMD EPYC)."]}}